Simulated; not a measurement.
{"material": "amorphous Ti₀.₉Sm₀.₁O₁.₁₉N₀.₅₁ on monolayer MoS₂", "family": "amorphous insulators on monolayer channels", "design": {"channel": "MoS2", "host": "Ti", "guest": "Sm", "share": 0.1, "nitrogen": 0.3}, "what": "one periodic stack of amorphous Ti₀.₉Sm₀.₁O₁.₁₉N₀.₅₁ and monolayer MoS₂, with two interfaces", "formula": "Mo12Sm4Ti37H8N22O51S24", "method": "A stack is periodic, with one perfect trigonal prismatic sheet of 12 formula units between the two faces of a film of the insulator. The film was melted and quenched alone by the learned potential PET-MAD, with every mass set to 25 u, and four hydrogens on each face, which extra anions balance (two H₂O in an oxide). Restraints kept it within 21 Å, the anions apart, and each hydrogen on an anion near its face. That potential, with D3's dispersion, laid the sheet on the film and set the stack's height. Then r²SCAN+rVV10 relaxed its atoms for up to about eight steps at Γ, and r²SCAN at one other k-point lined up the sheet and the film's middle by the potentials at their atoms. The insulator's edges are medians over 6 cells of the glass alone, which PET-MAD quenched and r²SCAN relaxed. They are from PBE0 with 1/ε∞ of exact exchange, in one snapshot of PET-MAD's zero-point and 300 K vibrations. The sheet is cut from the 2H crystal, as r²SCAN+rVV10 relaxes that. Its edges are the free sheet's in HSE06, each moved as spin–orbit coupling moves r²SCAN's. The code is our DFT code, but for the crystal, the spin–orbit shifts and the glass's ε∞, which are VASP's.", "check_against_measurements": {"summary": "This method failed its check, against 20 barriers for holes by photoemission on MoS₂ and WS₂ of one or more layers. A change of insulator was 1.31 eV off (root mean square), where 0.5 was allowed and predicting no change gives 1.28. The values were 1.0 eV off, and the worst, one each of TiO₂ and ZnO, 2.5 eV. Three changes of channel on silica were 0.95 eV off, against 0.57. Six conduction edges by internal photoemission were from 0.4 eV too low to 1.4 eV too high. These figures are from before hydrogen was tethered to the anions in the melt. The channel's gap, which the barrier for electrons subtracts, is unchecked, as are the density, the permittivity and the bonds.", "properties": {}}, "known_limit": "Where our DFT code holds a lanthanide's 4f shell in the core, it uses pslibrary's PAW files with an added f projector. That projector was set by agreement with VASP, so a repeat in VASP isn't wholly independent.", "caveats": ["The barriers rest on the dipoles of the film's faces, which the potential and the assumed amount of hydrogen set, and the standard errors leave that out. The potential feels no long-range field, and nothing keeps a film unpolarised. So a stack's barriers are for the film's middle, between faces whose own can differ by 2 eV. An insulator that is grown on a sheet may meet it quite differently, and its screening of the sheet's gap isn't included.", "A stack has a gap if r²SCAN gives it over 0.3 eV at its one k-point. The others are averaged in, and the mean is unsound if they are the majority.", "The learned potential treated Sm as Y. DFT has Sm with its 4f shell in the core, so the edges leave out any 4f levels.", "By our own rule, a cell is partly crystallised if its cations' strongest Bragg peak is over half a perfect crystal's. Glassy ones have 0.15 to 0.4 of it, and some lie between.", "The hybrid's gaps of these glasses can miss those of real films by about 2 eV either way. Silica's is 9.9 eV against a measured 8.9 (Afanas'ev and Stesmans, 2000).", "The quick quench leaves defects in some films, such as molecules of water, or silicon with under four anions."], "against_photoemission": "This very pair wasn't compared. In the check's TiO₂ on monolayer MoS₂, the barrier for holes is within 0.1 eV of one group's measured value. In the check's TiO₂ on multilayer MoS₂, the barrier for holes is 2.49 eV above one group's measured value. Those two groups' measurements conflict by about 2.5 eV, once the calculated change with thickness is allowed for. Nitrogen moves the valence edge, and this design may miss by another amount.", "this_stack": {"electron_barrier_ev": 0.766, "hole_barrier_ev": 0.389, "r2scan_gap_at_one_k_point_ev": 1.837}, "mean_of_all_stacks": {"electron_barrier_ev": 0.571, "hole_barrier_ev": 0.584, "percent_with_a_gap": 93.75}, "partly_crystallised": false, "strongest_bragg_peak_of_the_cations": 0.212, "closest_pair_across_without_hydrogen": {"atoms": "S–O", "angstrom": 2.72}, "hydrogens_on_no_anion": 0, "oxygens_with_two_or_more_hydrogens": 0, "quench_ps": 14.4, "structure_from_learned_potential": {"lattice_angstrom": [[11.0, 0.0, 0.0], [-5.5, 9.526, 0.0], [0.0, 0.0, 22.699]], "sites_fractional": [["Mo", 0.1641, 0.6434, 0.0679], ["S", 0.8309, 0.3103, 0.9979], ["S", 0.8289, 0.3099, 0.1347], ["Mo", 0.3305, 0.9772, 0.0665], ["S", 0.9984, 0.6442, 0.9986], ["S", 0.996, 0.6438, 0.1352], ["Mo", 0.1626, 0.1416, 0.0652], ["S", 0.8306, 0.8094, 0.9979], ["S", 0.8303, 0.8107, 0.1349], ["Mo", 0.3313, 0.4765, 0.068], ["S", 0.9957, 0.143, 0.9972], ["S", 0.9966, 0.1417, 0.1345], ["Mo", 0.4971, 0.8104, 0.0671], ["S", 0.1653, 0.4751, 0.0014], ["S", 0.1624, 0.4754, 0.1371], ["Mo", 0.4971, 0.3094, 0.0657], ["S", 0.164, 0.9759, 0.9976], ["S", 0.1637, 0.9777, 0.1345], ["Mo", 0.6639, 0.6441, 0.0664], ["S", 0.3305, 0.3111, 0.9978], ["S", 0.3274, 0.3058, 0.1331], ["Mo", 0.8293, 0.9757, 0.066], ["S", 0.4963, 0.6435, 0.9988], ["S", 0.4987, 0.6448, 0.1358], ["Mo", 0.6629, 0.1432, 0.0663], ["S", 0.33, 0.8093, 0.9987], ["S", 0.3313, 0.8121, 0.1356], ["Mo", 0.8306, 0.4769, 0.0661], ["S", 0.4969, 0.1427, 0.9976], ["S", 0.4971, 0.144, 0.1347], ["Mo", 0.9971, 0.8105, 0.0665], ["S", 0.6642, 0.4777, 0.9976], ["S", 0.6645, 0.4774, 0.1338], ["Mo", 0.9961, 0.3087, 0.0672], ["S", 0.6619, 0.9761, 0.9979], ["S", 0.6642, 0.9778, 0.135], ["Ti", 0.0827, 0.4608, 0.8288], ["N", 0.834, 0.0455, 0.4271], ["O", 0.3885, 0.811, 0.7014], ["N", 0.0408, 0.7478, 0.6316], ["O", 0.7433, 0.8049, 0.5078], ["Ti", 0.7234, 0.3201, 0.3377], ["Sm", 0.9962, 0.9597, 0.3841], ["Ti", 0.8178, 0.1184, 0.3464], ["N", 0.6559, 0.0992, 0.6433], ["O", 0.5321, 0.6747, 0.7931], ["Ti", 0.9236, 0.099, 0.8523], ["O", 0.9868, 0.2912, 0.8614], ["O", 0.5066, 0.1484, 0.4639], ["O", 0.3522, 0.0201, 0.648], ["O", 0.4019, 0.903, 0.358], ["Ti", 0.9992, 0.5469, 0.6152], ["O", 0.3458, 0.8122, 0.5917], ["Ti", 0.1587, 0.0078, 0.7821], ["N", 0.2422, 0.9989, 0.4138], ["N", 0.7202, 0.2598, 0.7468], ["Ti", 0.9941, 0.1299, 0.7346], ["O", 0.5086, 0.2416, 0.3447], ["Ti", 0.6034, 0.622, 0.7241], ["N", 0.144, 0.3598, 0.5095], ["O", 0.1835, 0.8552, 0.7344], ["Ti", 0.5109, 0.4445, 0.3396], ["O", 0.1287, 0.1669, 0.4391], ["O", 0.4119, 0.5867, 0.693], ["O", 0.2066, 0.2679, 0.7292], ["Ti", 0.2289, 0.8182, 0.656], ["O", 0.556, 0.8031, 0.411], ["O", 0.0066, 0.671, 0.4416], ["O", 0.2624, 0.9695, 0.5271], ["O", 0.5456, 0.6174, 0.3135], ["Ti", 0.0579, 0.262, 0.5818], ["Ti", 0.5619, 0.3293, 0.4924], ["Ti", 0.2925, 0.3717, 0.4322], ["O", 0.7099, 0.4902, 0.3258], ["Ti", 0.2416, 0.5661, 0.5066], ["O", 0.2924, 0.7658, 0.4626], ["O", 0.7744, 0.915, 0.8702], ["O", 0.7185, 0.6213, 0.6564], ["N", 0.3523, 0.1292, 0.7613], ["O", 0.0117, 0.3242, 0.7245], ["Ti", 0.9735, 0.2297, 0.4556], ["N", 0.7329, 0.486, 0.4541], ["O", 0.6055, 0.2833, 0.5613], ["N", 0.806, 0.9538, 0.3171], ["O", 0.4784, 0.3701, 0.6314], ["O", 0.5321, 0.9014, 0.7936], ["O", 0.8943, 0.0885, 0.5409], ["O", 0.6652, 0.1415, 0.3719], ["Ti", 0.8722, 0.632, 0.3738], ["O", 0.509, 0.4908, 0.4253], ["Sm", 0.2797, 0.174, 0.6627], ["Ti", 0.4396, 0.0747, 0.3877], ["O", 0.0831, 0.577, 0.5348], ["N", 0.8493, 0.2928, 0.2912], ["O", 0.8711, 0.874, 0.6143], ["N", 0.6203, 0.4772, 0.7615], ["Ti", 0.2033, 0.4204, 0.7037], ["Ti", 0.0759, 0.7188, 0.7895], ["N", 0.2944, 0.5447, 0.4271], ["N", 0.461, 0.3762, 0.251], ["N", 0.819, 0.4393, 0.6635], ["Ti", 0.3883, 0.4243, 0.5714], ["N", 0.3899, 0.5963, 0.5585], ["Ti", 0.6836, 0.4656, 0.6119], ["Ti", 0.6721, 0.7851, 0.3498], ["Ti", 0.0145, 0.4192, 0.3306], ["O", 0.7566, 0.8, 0.7374], ["Ti", 0.7842, 0.4519, 0.7476], ["Sm", 0.4792, 0.0432, 0.5644], ["N", 0.8306, 0.0674, 0.7788], ["N", 0.0858, 0.8533, 0.8398], ["O", 0.9122, 0.6732, 0.7401], ["O", 0.3203, 0.3408, 0.355], ["Ti", 0.4189, 0.7121, 0.6279], ["Ti", 0.6891, 0.8754, 0.7996], ["O", 0.1655, 0.5978, 0.6587], ["N", 0.0695, 0.0998, 0.8146], ["O", 0.845, 0.5348, 0.5595], ["O", 0.1236, 0.0948, 0.5676], ["Ti", 0.8214, 0.2572, 0.6805], ["Ti", 0.1703, 0.8472, 0.4646], ["Ti", 0.9362, 0.9425, 0.5453], ["O", 0.596, 0.5148, 0.5409], ["O", 0.053, 0.9907, 0.7067], ["Ti", 0.9066, 0.5021, 0.4873], ["O", 0.6257, 0.9776, 0.5336], ["Ti", 0.6848, 0.9161, 0.4721], ["O", 0.9031, 0.1151, 0.6563], ["Ti", 0.6712, 0.6148, 0.4673], ["O", 0.2398, 0.7105, 0.8084], ["O", 0.6052, 0.8225, 0.6337], ["N", 0.7796, 0.7376, 0.3986], ["O", 0.9549, 0.5103, 0.7988], ["O", 0.8843, 0.3272, 0.4773], ["N", 0.2253, 0.3464, 0.6242], ["O", 0.9966, 0.7784, 0.3358], ["Ti", 0.384, 0.7097, 0.7688], ["Ti", 0.2197, 0.1061, 0.4949], ["Sm", 0.507, 0.0505, 0.7308], ["O", 0.9649, 0.3524, 0.607], ["O", 0.2436, 0.5011, 0.7816], ["O", 0.1282, 0.5559, 0.8982], ["Ti", 0.3508, 0.7269, 0.3944], ["O", 0.1952, 0.6202, 0.3314], ["Ti", 0.9223, 0.7888, 0.6782], ["N", 0.3652, 0.2963, 0.5031], ["N", 0.0091, 0.2778, 0.3735], ["O", 0.8991, 0.4598, 0.3751], ["Ti", 0.7338, 0.0022, 0.6114], ["O", 0.023, 0.9054, 0.4816], ["H", 0.1894, 0.6915, 0.3085], ["H", 0.5483, 0.4092, 0.2255], ["H", 0.4025, 0.2703, 0.2474], ["H", 0.4056, 0.4178, 0.2329], ["H", 0.1962, 0.6545, 0.8949], ["H", 0.0279, 0.8496, 0.8752], ["H", 0.3945, 0.2252, 0.7812], ["H", 0.5682, 0.4435, 0.8006]]}, "structure_after_r2scan": {"lattice_angstrom": [[11.0, 0.0, 0.0], [-5.5, 9.526, 0.0], [0.0, 0.0, 22.699]], "sites_fractional": [["Mo", 0.1233, 0.5704, 0.059], ["S", 0.7896, 0.2369, 0.99], ["S", 0.7891, 0.2375, 0.1278], ["Mo", 0.2897, 0.9044, 0.0589], ["S", 0.958, 0.5706, 0.9893], ["S", 0.9563, 0.5709, 0.1274], ["Mo", 0.1228, 0.0705, 0.058], ["S", 0.7898, 0.7372, 0.9889], ["S", 0.7895, 0.7376, 0.1268], ["Mo", 0.2892, 0.4037, 0.0589], ["S", 0.9564, 0.0727, 0.9892], ["S", 0.9556, 0.0692, 0.127], ["Mo", 0.4563, 0.738, 0.0585], ["S", 0.1218, 0.4024, 0.9912], ["S", 0.1231, 0.4039, 0.1284], ["Mo", 0.4563, 0.2371, 0.0582], ["S", 0.1236, 0.9039, 0.9898], ["S", 0.1222, 0.9041, 0.1273], ["Mo", 0.6233, 0.5713, 0.0579], ["S", 0.2899, 0.2379, 0.9894], ["S", 0.2885, 0.2357, 0.1268], ["Mo", 0.789, 0.9037, 0.0577], ["S", 0.4551, 0.5706, 0.9894], ["S", 0.457, 0.5719, 0.1269], ["Mo", 0.6228, 0.0708, 0.0588], ["S", 0.2891, 0.7377, 0.9903], ["S", 0.2901, 0.7379, 0.1277], ["Mo", 0.7907, 0.4042, 0.0583], ["S", 0.4562, 0.0703, 0.9896], ["S", 0.4563, 0.0713, 0.1276], ["Mo", 0.9562, 0.7371, 0.0583], ["S", 0.6236, 0.404, 0.9894], ["S", 0.6244, 0.4047, 0.1262], ["Mo", 0.9559, 0.2374, 0.0595], ["S", 0.6219, 0.9043, 0.9895], ["S", 0.6236, 0.9041, 0.1272], ["Ti", 0.0646, 0.4397, 0.8225], ["N", 0.843, 0.0697, 0.4298], ["O", 0.4012, 0.8256, 0.7094], ["N", 0.0584, 0.7723, 0.6377], ["O", 0.762, 0.8273, 0.5098], ["Ti", 0.7314, 0.3407, 0.3356], ["Sm", 0.0109, 0.985, 0.3828], ["Ti", 0.8253, 0.1397, 0.3495], ["N", 0.6767, 0.1236, 0.6483], ["O", 0.5395, 0.6929, 0.7913], ["Ti", 0.9307, 0.1081, 0.8558], ["O", 0.9582, 0.2876, 0.8666], ["O", 0.5148, 0.1775, 0.4624], ["O", 0.3713, 0.0397, 0.6541], ["O", 0.418, 0.9251, 0.3604], ["Ti", 0.0133, 0.5742, 0.6179], ["O", 0.362, 0.8344, 0.5975], ["Ti", 0.1675, 0.0316, 0.7881], ["N", 0.2533, 0.0196, 0.4145], ["N", 0.7438, 0.29, 0.7517], ["Ti", 0.0091, 0.156, 0.7377], ["O", 0.5151, 0.26, 0.341], ["Ti", 0.6121, 0.6391, 0.7248], ["N", 0.1533, 0.386, 0.5109], ["O", 0.2012, 0.8791, 0.7416], ["Ti", 0.5155, 0.4607, 0.3401], ["O", 0.1412, 0.1906, 0.4432], ["O", 0.43, 0.591, 0.6857], ["O", 0.2223, 0.301, 0.7316], ["Ti", 0.2448, 0.837, 0.6633], ["O", 0.5684, 0.8219, 0.4152], ["O", 0.0212, 0.6927, 0.4411], ["O", 0.276, 0.9916, 0.5287], ["O", 0.5496, 0.635, 0.3169], ["Ti", 0.0706, 0.2864, 0.5841], ["Ti", 0.5744, 0.3574, 0.4927], ["Ti", 0.3056, 0.3945, 0.4357], ["O", 0.7155, 0.5102, 0.3276], ["Ti", 0.2563, 0.5923, 0.5095], ["O", 0.305, 0.7867, 0.4657], ["O", 0.7902, 0.92, 0.8711], ["O", 0.7364, 0.6447, 0.6589], ["N", 0.3609, 0.1539, 0.7674], ["O", 0.0232, 0.3477, 0.735], ["Ti", 0.985, 0.2526, 0.4589], ["N", 0.7504, 0.5158, 0.4567], ["O", 0.6269, 0.3136, 0.56], ["N", 0.8085, 0.9745, 0.3184], ["O", 0.4984, 0.3907, 0.6337], ["O", 0.5554, 0.9289, 0.8023], ["O", 0.9105, 0.1115, 0.5436], ["O", 0.6749, 0.1669, 0.3729], ["Ti", 0.8806, 0.6506, 0.3747], ["O", 0.5209, 0.4998, 0.4273], ["Sm", 0.2885, 0.1913, 0.6641], ["Ti", 0.4504, 0.0975, 0.3868], ["O", 0.097, 0.6046, 0.5372], ["N", 0.8595, 0.3157, 0.2907], ["O", 0.8885, 0.9, 0.6184], ["N", 0.636, 0.5002, 0.7647], ["Ti", 0.2214, 0.4529, 0.7031], ["Ti", 0.0945, 0.7439, 0.7979], ["N", 0.3134, 0.5695, 0.4302], ["N", 0.4552, 0.3946, 0.2497], ["N", 0.8331, 0.4625, 0.6666], ["Ti", 0.4076, 0.4532, 0.5756], ["N", 0.406, 0.6233, 0.5598], ["Ti", 0.6991, 0.4872, 0.6145], ["Ti", 0.6785, 0.8036, 0.3522], ["Ti", 0.0222, 0.4391, 0.3325], ["O", 0.7712, 0.815, 0.7392], ["Ti", 0.801, 0.4807, 0.7514], ["Sm", 0.4971, 0.0689, 0.5675], ["N", 0.8442, 0.0794, 0.7807], ["N", 0.0811, 0.8712, 0.8446], ["O", 0.9321, 0.6943, 0.7443], ["O", 0.3262, 0.359, 0.3579], ["Ti", 0.4359, 0.734, 0.6314], ["Ti", 0.7034, 0.8874, 0.801], ["O", 0.1828, 0.6213, 0.6603], ["N", 0.0909, 0.1358, 0.8194], ["O", 0.8623, 0.5621, 0.5628], ["O", 0.1388, 0.1162, 0.5695], ["Ti", 0.8389, 0.2843, 0.6839], ["Ti", 0.1822, 0.8695, 0.466], ["Ti", 0.954, 0.9657, 0.5486], ["O", 0.6094, 0.5408, 0.5426], ["O", 0.064, 0.0131, 0.7138], ["Ti", 0.9228, 0.5287, 0.4901], ["O", 0.6436, 0.9957, 0.5386], ["Ti", 0.6991, 0.9358, 0.4752], ["O", 0.9262, 0.146, 0.6593], ["Ti", 0.684, 0.6388, 0.4687], ["O", 0.2713, 0.7663, 0.8256], ["O", 0.6225, 0.846, 0.6398], ["N", 0.7921, 0.7618, 0.3995], ["O", 0.9711, 0.537, 0.8068], ["O", 0.8976, 0.352, 0.4797], ["N", 0.2389, 0.3681, 0.6242], ["O", 0.0047, 0.7917, 0.3343], ["Ti", 0.3961, 0.7462, 0.7815], ["Ti", 0.2363, 0.1291, 0.4967], ["Sm", 0.5236, 0.0781, 0.7393], ["O", 0.9851, 0.381, 0.6128], ["O", 0.2499, 0.547, 0.7754], ["O", 0.1691, 0.5372, 0.886], ["Ti", 0.3619, 0.7478, 0.3972], ["O", 0.1993, 0.6405, 0.3365], ["Ti", 0.9312, 0.8077, 0.6833], ["N", 0.3762, 0.3201, 0.5084], ["N", 0.0172, 0.299, 0.376], ["O", 0.9022, 0.4755, 0.376], ["Ti", 0.7524, 0.0242, 0.6159], ["O", 0.0378, 0.9272, 0.4836], ["H", 0.1888, 0.713, 0.3166], ["H", 0.538, 0.4252, 0.2218], ["H", 0.3955, 0.2884, 0.2473], ["H", 0.398, 0.437, 0.2341], ["H", 0.2296, 0.6364, 0.8747], ["H", 0.9998, 0.8606, 0.8699], ["H", 0.3916, 0.2519, 0.7837], ["H", 0.5698, 0.4522, 0.7993]]}, "definitions": "The barrier for holes is the channel's valence edge less the insulator's, and that for electrons is the insulator's conduction edge less the channel's. By our own rule, the glass's valence edge passes over one filled level for every 20 anions, which in oxides usually puts it 0.2 to 0.7 eV under the highest, and with nitrogen can put it further. Its conduction edge passes over up to as many empty levels that are spread over fewer than ten atoms.", "run_times": ["r²SCAN and HSE06 on the channel in our DFT code, 2 runs (3 to 12 atoms): 8 to 30 s each on 16 vCPUs (AMD EPYC, Intel Xeon).", "melt, quench and vibrations of the glass with PET-MAD, 6 runs (105 atoms): 2,198 to 2,518 s each on 4 vCPUs (AMD EPYC).", "r²SCAN relaxation of the glass in our DFT code, 6 runs (105 atoms): 183 to 1,029 s each on 16 vCPUs (AMD EPYC, Intel Xeon).", "levels of the glass in our DFT code, once with HSE06 and twice with dielectric-dependent PBE0, 6 runs (105 atoms): 328 to 604 s each on 16 vCPUs (AMD EPYC, Intel Xeon).", "melt and quench of the film with PET-MAD, 16 runs (122 atoms): 1,576 to 4,232 s each on 4 vCPUs (AMD EPYC).", "relaxation of the sheet on the film with PET-MAD and D3, 16 runs (158 atoms): 434 to 843 s each on 4 vCPUs (AMD EPYC).", "r²SCAN+rVV10 relaxation of the stack in our DFT code, 16 runs (158 atoms): 72 to 212 s each on 16 vCPUs (AMD EPYC, Intel Xeon)."]}